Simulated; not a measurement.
{"formula": "PbO", "space_group": "P4/nmm", "property": "relaxed structure and ground state", "method": {"name": "r²SCAN", "program": "dft", "spin_orbit_shift_from": {"band gap": "r²SCAN+SOC", "formation energy": "r²SCAN+SOC"}, "in_general": "The crystal is relaxed with density functional theory in a plane-wave PAW code, using r²SCAN, a meta-GGA functional, with spin. DFT starts from a learned potential's guess (PET-MAD or PET-OMat) where that lies near the starting structure, and from the starting structure too where the guess goes far. A few collinear magnetic orders are tried wherever a moment survives, and the relaxation keeps the starting symmetry unless such an order lowers it. All this is at 0 K, for perfectly ordered crystals, without zero-point energy, spin–orbit coupling, a Hubbard U or long-range dispersion forces."}, "values": {"volume_Å3_per_atom": 21.19, "density_g_per_cm3": 8.74, "formation_energy_eV_per_atom": -1.248, "cohesive_energy_eV_per_atom": 4.08, "band_gap_eV": 1.84, "least_direct_gap_eV": 2.53, "formation_energy_with_spin_orbit_eV_per_atom": -1.129, "band_gap_with_spin_orbit_eV": 1.79, "magnetic_order": "none"}, "structure": {"origin_choice": 2, "cell": {"a": 3.987, "c": 5.333}, "sites": [["Pb", "2c", 0.25, 0.25, 0.2228], ["O", "2a", 0.75, 0.25, 0]], "relaxed_in": "r²SCAN", "starting_structure": "a measured one from the Crystallography Open Database", "before_relaxation": {"space_group": "P4/nmm", "origin_choice": 2, "cell": {"a": 3.974, "c": 5.022}, "sites": [["Pb", "2c", 0.25, 0.25, 0.2356], ["O", "2a", 0.75, 0.25, 0]]}}, "measured": ["Measured at 295 K: a = 3.974 Å and c = 5.022 Å (Boher et al., Journal of Solid State Chemistry, 1985; COD 9012701). The relaxed volume is 6.9% larger. In the measured cell, the relaxed fractional coordinates put every atom within 0.07 Å of its measured place."], "notes_on_the_results": {"notes": ["Relaxed PbO: space group P4/nmm, 4 atoms in the primitive cell, 21.19 Å³ per atom, 8.74 g/cm³", "Neighbours: Pb has 4 O at 2.32 Å [PbO₄, all to one side, with angles of 75 and 118°]. O has 4 Pb at 2.32 Å. The shortest Pb–Pb distance is 3.69 Å.", "The strongest bonds, judged by their lengths, form layers, and the shortest contact between those is Pb–Pb at 4.09 Å.", "Formation energy: −1.248 eV per atom, from fcc Pb (space group Fm-3m) and O₂ molecules.", "Magnetism: no moments survive from a start with parallel spins.", "Band gap (r²SCAN): 1.84 eV, indirect, from Γ to M. The least direct gap is 2.53 eV, at Γ.", "Band gap in r²SCAN, with spin–orbit coupling: 1.79 eV, against 1.84 eV without it. With it the least direct gap is 2.38 eV.", "In r²SCAN the coupling raises the formation energy by 0.119 eV per atom, to −1.129."]}, "run_times": {"this_calculation": ["r²SCAN single point, 2 runs (4 atoms): 6 s (64 k-points) and 12 s (96 k-points, spin-polarised) on 4 vCPUs (Intel Xeon).", "r²SCAN relaxation, 2 runs (4 atoms): 11 s (490 k-points, 3 steps) and 14 s (96 k-points, 9 steps) on 4 vCPUs (AMD EPYC).", "r²SCAN single point with band energies, 2 runs (4 atoms, 96 k-points): 2 s (bands at 89 k-points) and 2 s (bands at 6 k-points) on 4 vCPUs (AMD EPYC).", "r²SCAN+SOC single point with band energies (4 atoms, 64 k-points, bands at 13 k-points): 6 s on 4 vCPUs (AMD EPYC).", "Together these used 3.5 vCPU-minutes."]}}